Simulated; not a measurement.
{"formula": "Ag2HgS2", "space_group": "P2_1/c", "property": "point defect", "of": {"defect": "S vacancy"}, "method": {"name": "r²SCAN supercell at one k-point, searched from several starting structures in PBEsol, corrected for its size, and set against HSE06's band edges", "program": "VASP 6.6.1, with our DFT code for the band edges and the permittivity, and pydefect 0.10.1 for the correction", "known_error": "Seven anion vacancies' levels were 0.6 eV from measured ones on average; formation energies were 0.5 eV off for Schottky and Frenkel pairs, nearly all in halides, and a like calculation of neutral oxygen vacancies was 0.8 eV off."}, "notes": ["Charges from +2 to 0 were calculated, in a supercell of 50 atoms whose images lie 10.3 Å apart. There, at one mean-value k-point, away from Γ, VASP relaxed seven defect structures with PBEsol, and then, with r²SCAN, the best at each charge that the defect held. A relaxation stops, often at its first step in the second functional, once it is predicted to gain under 4 meV more in the first or 8 meV in the second, and that gain is counted. One that runs out of steps may have up to 50 meV left. The size correction (after Kumagai and Oba) uses a static permittivity of 14.6 to 18.1 by axis.", "The remaining notes are on the crystal's structure and ground state.", "A real form can lie above another if it is made at high pressure or temperature. DFT can also misrank two forms, as r²SCAN puts rutile above anatase, and hcp Co above bcc.", "r²SCAN puts Cu's and Ag's filled d levels too high, so such a compound's gap is typically 0.6 to 1.1 eV too narrow, and can close."], "caution": "Some of these results are doubtful; see the notes after them.", "structure": {"cell": {"a": 4.128, "b": 7.926, "c": 6.727, "beta": 109.4}, "sites": [["Ag", "4e", 0.381, 0.1489, 0.5959], ["Hg", "2a", 0, 0, 0], ["S", "4e", 0.1904, 0.6265, 0.2354]], "relaxed_in": "r²SCAN", "starting_structure": "a measured one from the Crystallography Open Database"}, "values": {"stable_charges": null, "transition_levels": null, "formation_energy_with_fermi_level_at_valence_band_top_eV": null, "formation_energy_with_fermi_level_in_mid_gap_eV": null}, "ground_state": {"method": "r²SCAN", "program": "our DFT code", "energy_above_hull_meV_per_atom": 12, "magnetic_order": "none"}, "notes_on_the_results": {"notes": ["The band edges are HSE06's, by our DFT code, 1.5 eV apart. Aligned by the mean electrostatic potential, HSE06's valence-band top lies 0.49 eV below r²SCAN's, and its conduction-band bottom 0.10 eV above r²SCAN's, whose gap is 0.86 eV with the supercell's settings. These values leave out spin–orbit coupling, which hardly changes the ground state's gap. Unless it is said below, a deep level stays put while those edges move, so its depth changes by that edge's shift.", "The defect's levels aren't settled, since at a charge of +2 the whole cell rearranged. Started from the same rearrangement, the perfect supercell gains nothing that matters in PBEsol, so the rearrangement is the defect's own, and reaches too far for this cell.", "The study goes on without counting those runs of the defect, so none of the numbers below is settled. That leaves no calculated state at a charge of +2, though one there may be stable. It may lie far lower, so any formation energy below may be far too high, and any charge beyond those that were calculated is a guess. The states that are counted give no level in the gap.", "At a charge of 0, one Hg atom nearby moves 1.9 Å, into the empty site, and then has 6 Ag at 2.86 to 3.18 Å and 1 Hg at 3.43 Å.", "Formation energy, not settled: 0.96 eV with the Fermi level in mid-gap (0.96 eV at the valence-band top and 0.96 eV at the conduction-band bottom), under the conditions of growth that favour the defect most, with a chemical potential, counted from the element at 0 K, of −0.37 eV for S, in equilibrium with elemental Ag and solid Ag₂S from the Materials Project. Under the conditions that favour it least, it costs 0.34 eV more. These energies put the crystal 7 meV per atom above its competing phases of other formulas, which is within the functional's error, so it is taken as level with them, which narrows the chemical potentials' range or fixes them.", "At a charge of +2 at least one starting structure didn't settle, or rearranged the whole cell, and is left out. No run was made at a negative charge, since the search stops where PBEsol shows no level of the defect's own for more electrons, so such a state isn't ruled out.", "These further numbers aren't settled. A state at a charge of +2 isn't counted, since the whole cell rearranged. If it is counted, then by r²SCAN's own states, at +2 and 0, (+2/0) lies 0.65 eV above the valence-band top.", "At a charge of 0 it has in effect become Hg on S's site beside a vacancy of Hg. No barrier to that change was calculated, so a plain vacancy may persist, with other levels. Only the nearest neighbours are listed, so longer bonds may be left out.", "The remaining notes are on the crystal's structure and ground state.", "The crystal lies 12 meV per atom above another structure of this formula, one from Alexandria in space group C2/m."]}, "run_times": {"this_property": ["Our DFT code, r²SCAN single point (10 atoms, 48 k-points): 12 s on 4 vCPUs (Intel Xeon).", "Our DFT code, HSE06 single point with band energies (10 atoms, 84 k-points, bands at 2 k-points): 2.4 min on 16 vCPUs (Intel Xeon).", "Our DFT code, r²SCAN single point with band energies (10 atoms, 108 k-points, bands at 4 k-points): 19 s on 4 vCPUs (Intel Xeon).", "Our DFT code, r²SCAN DFPT Γ-point phonons, permittivity and Born charges with their ground state (10 atoms, 108 k-points, 504-point k-mesh for the density and further k-points of its own for the field's response): 2.4 min on 16 vCPUs (AMD EPYC).", "pydefect, finite-size charge corrections, 5 runs: 2 to 4 s each on 4 vCPUs, summing to 14 s.", "Its runs, timed or not, include those on the perfect crystal, and any on an element, but not those behind its hull of competing phases."]}}